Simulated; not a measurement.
{"formula": "CaHg", "space_group": "Pm-3m", "property": "plasma frequency and Fermi velocity", "method": {"name": "r²SCAN", "program": "The DFT code and BoltzTraP2 26.3.1", "known_error": "In our tests on 28 metals, its plasma frequencies missed the measured ones by 13% in the median and were mostly too high, most of all in the magnets Fe and FeSn, at 1.7 and 2.6 times the measured."}, "notes": ["BoltzTraP2 interpolated the bands from 146 irreducible k-points. The sums over the Fermi surface are at 300 K, without spin–orbit coupling. The plasma frequency is Drude's, unscreened. All electrons are taken to have one mean free path λ, which isn't calculated. Correlations that make electrons heavier are left out."], "caution": "The crystal's structure or ground state is in some doubt; see the notes after the results.", "values": {"plasma_frequency_eV": 6.69, "rms_fermi_velocity_1e5_m_per_s": 9.21, "resistivity_times_mean_free_path_1e-16_ohm_m2": 10.6}, "structure": {"cell": {"a": 3.755}, "sites": [["Ca", "1a", 0, 0, 0], ["Hg", "1b", 0.5, 0.5, 0.5]], "relaxed_in": "r²SCAN", "starting_structure": "a calculated one from the Materials Project"}, "ground_state": {"method": "r²SCAN", "program": "dft", "energy_above_hull_meV_per_atom": 0, "magnetic_order": "none"}, "notes_on_the_results": {"notes": ["The remaining notes are on the crystal's structure and ground state.", "Learned potentials relaxed some other structures of this formula and put them higher, and DFT didn't calculate them, so one may still be lower."]}, "run_times": {"this_property": ["r²SCAN single point with band energies, 3 runs (2 atoms, 864 k-points): from 3 s (bands at 60 k-points) to 7 s (bands at 320 k-points) on 4 vCPUs (AMD EPYC), summing to 16 s.", "BoltzTraP2, band interpolation and Boltzmann transport, 2 runs (2 atoms, 3 bands): 6 s (60 irreducible k-points) and 7 s (146 irreducible k-points) on 4 vCPUs (AMD EPYC).", "Together these used 1.9 vCPU-minutes."]}}